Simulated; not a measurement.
{"formula": "GaSn", "space_group": "Pm-3m", "property": "relaxed structure and formation energy", "method": {"name": "r²SCAN", "program": "dft", "known_error": "On alloys and other crystals with few anions or none in our tests, it missed measured formation enthalpies by 0.05 eV per atom and volumes by 1.5% on average. Its competing phases and elements may have used any of our builds. Put on one zero, their energies agreed within 0.13 meV per atom in nine of ten, but about one magnetic run in fifty ended in another state."}, "notes": ["A learned potential took the relaxation's first steps, and DFT finished it. No distortion of lower symmetry was looked for, except any that an order of spins or orbitals brings, so the crystal may be unstable against one.", "The values with spin–orbit coupling rest on a further run, with no atom moved. All the others leave it out.", "The hull is built from a list of measured and predicted phases of these elements, in the same method. Most of those were relaxed by a learned potential and then loosely by DFT, which in a few left the potential's cell as it was.", "The states at the Fermi level are averaged over about 0.1 eV.", "The formation energy is relative to α-Ga and grey Sn.", "Our list of phases has no other structure of this formula, so none was compared.", "r²SCAN puts grey tin, the reference for Sn, about 0.1 eV per atom too far below white tin, the metal (against the real difference in Mehl et al., arXiv:2010.07168). So a metal's formation energy can be about 0.1 eV too high for each Sn atom, as our fit to measured intermetallics also finds, with a wide scatter. That changes its energy above the hull only where elemental Sn is a competing phase."], "structure": {"cell": {"a": 3.574}, "sites": [["Ga", "1a", 0, 0, 0], ["Sn", "1b", 0.5, 0.5, 0.5]], "relaxed_in": "r²SCAN", "before_relaxation": {"source": "a calculated one from the Alexandria database", "space_group": "Pm-3m", "cell": {"a": 3.603}, "sites": [["Ga", "1a", 0, 0, 0], ["Sn", "1b", 0.5, 0.5, 0.5]]}}, "values": {"formation_energy_eV_per_atom": 0.231, "energy_above_hull_meV_per_atom": 231, "cohesive_energy_eV_per_atom": 2.82, "band_gap_eV": 0.0, "states_at_fermi_level_per_eV_per_atom": 0.49, "unenhanced_sommerfeld_coefficient_mJ_per_K2_per_mol_of_atoms": 1.15, "density_g_per_cm3": 6.85, "volume_Å3_per_atom": 22.83, "magnetic_order": "none", "formation_energy_with_spin_orbit_eV_per_atom": 0.235, "band_gap_with_spin_orbit_eV": 0.0, "states_at_fermi_level_with_spin_orbit_per_eV_per_atom": 0.49, "dimensions_of_bonding": 3, "is_polar": false, "nearest_neighbours_Å": {"Ga–Sn": 3.1}, "neighbours": {"Ga": "8 Sn at 3.10 Å [cube]", "Sn": "8 Ga at 3.10 Å and 6 Sn at 3.57 Å"}, "shortest_distances_of_other_pairs_Å": {"Ga–Ga": 3.57}, "lowest_mixture_of_other_formulas": [{"formula": "Ga", "share_of_atoms": 0.5}, {"formula": "Sn", "share_of_atoms": 0.5}], "energy_above_that_mixture_meV_per_atom": 231}, "notes_on_the_results": {"notes": ["No moments survive from a start with parallel spins."]}, "run_times": {"relaxation_and_ground_state": ["The learned potential PET-MAD, first guess at the structure, which DFT may not use (2 atoms): 25 s on 4 vCPUs (Intel Xeon).", "r²SCAN single point, 3 runs (2 atoms): from 4 s (1,372 k-points, light settings) to 5 s (1,372 k-points, spin-polarised, light settings) on 4 vCPUs (AMD EPYC), summing to 14 s.", "r²SCAN relaxation, 2 runs (2 atoms, 4 steps): 8 s (2,048 k-points) and 9 s (4,394 k-points) on 4 vCPUs (AMD EPYC).", "r²SCAN single point with band energies (2 atoms, 11×11×11 k-mesh, bands at 176 k-points): 6 s on 4 vCPUs (AMD EPYC).", "r²SCAN single point with density of states (2 atoms, 3,456 k-points): 8 s on 4 vCPUs (AMD EPYC).", "r²SCAN+SOC single point with density of states (2 atoms, 3,456 k-points): 14 s on 4 vCPUs (AMD EPYC).", "Together these used 5.6 vCPU-minutes."]}}